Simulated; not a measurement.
{"material": "amorphous Ti₀.₆Ca₀.₄O₁.₆ on monolayer WSe₂", "family": "amorphous insulators on monolayer channels", "design": {"channel": "WSe2", "host": "Ti", "guest": "Ca", "share": 0.4, "nitrogen": 0}, "what": "one periodic stack of amorphous Ti₀.₆Ca₀.₄O₁.₆ and monolayer WSe₂, with two interfaces", "formula": "Ca20Ti30W12H8O84Se24", "method": "A stack is periodic, with one perfect trigonal prismatic sheet of 12 formula units between the two faces of a film of the insulator. The film was melted and quenched alone by the learned potential PET-MAD, with every mass set to 25 u, and four hydrogens on each face, which extra anions balance (two H₂O in an oxide). Restraints kept it within 21 Å, the anions apart, and each hydrogen on an anion near its face. That potential, with D3's dispersion, laid the sheet on the film and set the stack's height. Then r²SCAN+rVV10 relaxed its atoms for up to about eight steps at Γ, and r²SCAN at one other k-point lined up the sheet and the film's middle by the potentials at their atoms. The insulator's edges are medians over 6 cells of the glass alone, which PET-MAD quenched and r²SCAN relaxed. They are from PBE0 with 1/ε∞ of exact exchange, in one snapshot of PET-MAD's zero-point and 300 K vibrations. The sheet is cut from the 2H crystal, as r²SCAN+rVV10 relaxes that. Its edges are the free sheet's in HSE06, each moved as spin–orbit coupling moves r²SCAN's. The code is our DFT code, but for the crystal, the spin–orbit shifts and the glass's ε∞, which are VASP's.", "check_against_measurements": {"summary": "This method failed its check, against 20 barriers for holes by photoemission on MoS₂ and WS₂ of one or more layers. A change of insulator was 1.31 eV off (root mean square), where 0.5 was allowed and predicting no change gives 1.28. The values were 1.0 eV off, and the worst, one each of TiO₂ and ZnO, 2.5 eV. Three changes of channel on silica were 0.95 eV off, against 0.57. Six conduction edges by internal photoemission were from 0.4 eV too low to 1.4 eV too high. These figures are from before hydrogen was tethered to the anions in the melt. The channel's gap, which the barrier for electrons subtracts, is unchecked, as are the density, the permittivity and the bonds.", "properties": {}}, "caveats": ["The barriers rest on the dipoles of the film's faces, which the potential and the assumed amount of hydrogen set, and the standard errors leave that out. The potential feels no long-range field, and nothing keeps a film unpolarised. So a stack's barriers are for the film's middle, between faces whose own can differ by 2 eV. An insulator that is grown on a sheet may meet it quite differently, and its screening of the sheet's gap isn't included.", "A stack has a gap if r²SCAN gives it over 0.3 eV at its one k-point. The others are averaged in, and the mean is unsound if they are the majority.", "By our own rule, a cell is partly crystallised if its cations' strongest Bragg peak is over half a perfect crystal's. Glassy ones have 0.15 to 0.4 of it, and some lie between.", "The hybrid's gaps of these glasses can miss those of real films by about 2 eV either way. Silica's is 9.9 eV against a measured 8.9 (Afanas'ev and Stesmans, 2000).", "The quick quench leaves defects in some films, such as molecules of water, or silicon with under four anions."], "this_stack": {"electron_barrier_ev": 1.681, "hole_barrier_ev": 2.045, "r2scan_gap_at_one_k_point_ev": 2.265}, "mean_of_all_stacks": {"electron_barrier_ev": 1.178, "hole_barrier_ev": 2.547, "percent_with_a_gap": 100.0}, "partly_crystallised": false, "strongest_bragg_peak_of_the_cations": 0.272, "closest_pair_across_without_hydrogen": {"atoms": "Se–O", "angstrom": 2.91}, "hydrogens_on_no_anion": 0, "quench_ps": 15.3, "structure_from_learned_potential": {"lattice_angstrom": [[11.424, 0.0, 0.0], [-5.712, 9.894, 0.0], [0.0, 0.0, 24.789]], "sites_fractional": [["W", 0.1511, 0.6635, 0.0661], ["Se", 0.8179, 0.3277, 0.9992], ["Se", 0.8197, 0.3285, 0.1335], ["W", 0.319, 0.9955, 0.0678], ["Se", 0.9843, 0.6623, 0.9992], ["Se", 0.9847, 0.661, 0.1338], ["W", 0.1526, 0.1618, 0.0668], ["Se", 0.8192, 0.8298, 0.0016], ["Se", 0.8191, 0.8286, 0.1346], ["W", 0.32, 0.4953, 0.066], ["Se", 0.9854, 0.1601, 0.9995], ["Se", 0.9877, 0.1638, 0.1334], ["W", 0.4841, 0.8277, 0.0677], ["Se", 0.1525, 0.4955, 0.9987], ["Se", 0.1511, 0.4965, 0.131], ["W", 0.486, 0.3278, 0.067], ["Se", 0.1526, 0.9944, 0.0001], ["Se", 0.1509, 0.9944, 0.1342], ["W", 0.6517, 0.6612, 0.0678], ["Se", 0.3197, 0.3278, 0.9995], ["Se", 0.3195, 0.3287, 0.1335], ["W", 0.82, 0.9965, 0.0678], ["Se", 0.4871, 0.6631, 0.0001], ["Se", 0.4841, 0.6606, 0.1342], ["W", 0.6521, 0.1626, 0.0671], ["Se", 0.3184, 0.8298, 0.0008], ["Se", 0.3173, 0.8277, 0.1345], ["W", 0.8187, 0.4949, 0.0667], ["Se", 0.485, 0.1606, 0.9999], ["Se", 0.4866, 0.1625, 0.1343], ["W", 0.9855, 0.8279, 0.0674], ["Se", 0.6517, 0.495, 0.0002], ["Se", 0.6525, 0.4944, 0.1343], ["W", 0.9844, 0.3273, 0.0656], ["Se", 0.6527, 0.9952, 0.0012], ["Se", 0.6517, 0.9953, 0.1345], ["O", 0.6985, 0.8132, 0.2848], ["O", 0.2949, 0.5114, 0.7834], ["O", 0.0755, 0.497, 0.7432], ["O", 0.5897, 0.051, 0.8225], ["O", 0.8853, 0.2167, 0.7947], ["O", 0.3945, 0.8346, 0.284], ["O", 0.9041, 0.5397, 0.4066], ["Ti", 0.3268, 0.7936, 0.5502], ["Ca", 0.1692, 0.3907, 0.4159], ["O", 0.4699, 0.7924, 0.3864], ["Ti", 0.4265, 0.3414, 0.3991], ["O", 0.641, 0.7744, 0.6407], ["Ti", 0.1312, 0.6798, 0.7745], ["Ti", 0.791, 0.2027, 0.4805], ["Ca", 0.8289, 0.7561, 0.4382], ["Ti", 0.4793, 0.8654, 0.8251], ["O", 0.68, 0.2495, 0.4317], ["O", 0.4052, 0.2388, 0.7067], ["O", 0.781, 0.0512, 0.3576], ["O", 0.4487, 0.8555, 0.8979], ["Ti", 0.5659, 0.8319, 0.4591], ["O", 0.8403, 0.976, 0.6079], ["Ca", 0.1531, 0.9956, 0.4094], ["O", 0.3582, 0.0945, 0.807], ["O", 0.7943, 0.7286, 0.7836], ["O", 0.9454, 0.8293, 0.5574], ["Ti", 0.103, 0.8531, 0.5276], ["O", 0.8617, 0.1508, 0.2482], ["Ti", 0.8523, 0.1951, 0.6132], ["O", 0.7775, 0.6639, 0.3399], ["O", 0.461, 0.2517, 0.542], ["O", 0.6483, 0.2325, 0.7491], ["Ti", 0.8878, 0.7003, 0.7192], ["Ca", 0.7838, 0.5333, 0.8319], ["O", 0.4039, 0.7489, 0.4956], ["Ti", 0.5783, 0.361, 0.7121], ["O", 0.2697, 0.844, 0.4277], ["O", 0.1808, 0.4869, 0.6053], ["O", 0.6043, 0.4342, 0.4048], ["Ti", 0.9231, 0.0712, 0.3984], ["Ti", 0.5166, 0.5794, 0.6432], ["O", 0.9802, 0.7863, 0.2634], ["O", 0.5479, 0.3636, 0.7974], ["O", 0.8875, 0.3641, 0.6178], ["O", 0.3204, 0.0588, 0.2386], ["O", 0.6046, 0.1662, 0.2831], ["Ti", 0.9754, 0.1129, 0.8039], ["Ca", 0.9938, 0.0637, 0.5386], ["O", 0.4046, 0.4692, 0.5931], ["O", 0.6137, 0.7095, 0.4371], ["Ca", 0.7595, 0.4717, 0.5826], ["O", 0.0232, 0.2103, 0.6371], ["Ti", 0.556, 0.2113, 0.8106], ["O", 0.3766, 0.9706, 0.6724], ["O", 0.6685, 0.6098, 0.5935], ["O", 0.063, 0.7841, 0.744], ["O", 0.9044, 0.2105, 0.5392], ["O", 0.9188, 0.2403, 0.4317], ["O", 0.6858, 0.3078, 0.8671], ["Ti", 0.7517, 0.4401, 0.449], ["O", 0.3627, 0.4406, 0.3612], ["O", 0.6428, 0.0189, 0.4715], ["Ti", 0.4102, 0.0977, 0.3045], ["Ca", 0.9391, 0.6027, 0.3151], ["Ca", 0.21, 0.2624, 0.3071], ["Ti", 0.9919, 0.3329, 0.266], ["Ti", 0.817, 0.7715, 0.6155], ["Ti", 0.1397, 0.9556, 0.2629], ["Ti", 0.3428, 0.8313, 0.3621], ["O", 0.3989, 0.2371, 0.3295], ["O", 0.1958, 0.2564, 0.55], ["Ca", 0.3077, 0.3145, 0.7733], ["Ca", 0.5426, 0.5627, 0.5133], ["O", 0.6417, 0.8172, 0.5311], ["O", 0.3473, 0.9539, 0.5387], ["Ti", 0.2121, 0.3564, 0.6144], ["Ti", 0.3174, 0.2268, 0.5076], ["O", 0.0364, 0.7798, 0.4615], ["O", 0.543, 0.9061, 0.737], ["O", 0.1239, 0.2479, 0.8324], ["Ti", 0.9854, 0.0435, 0.6726], ["O", 0.5905, 0.7857, 0.8279], ["O", 0.427, 0.6521, 0.6869], ["O", 0.7546, 0.6856, 0.8858], ["O", 0.6671, 0.0769, 0.5919], ["Ca", 0.6357, 0.97, 0.2898], ["O", 0.7887, 0.9697, 0.7706], ["Ti", 0.7686, 0.8221, 0.8366], ["Ca", 0.078, 0.417, 0.827], ["O", 0.221, 0.9546, 0.3275], ["Ca", 0.6332, 0.7626, 0.734], ["Ca", 0.4671, 0.0626, 0.4545], ["O", 0.8069, 0.5245, 0.74], ["O", 0.8818, 0.9787, 0.4599], ["Ti", 0.6491, 0.9024, 0.591], ["O", 0.1696, 0.03, 0.5068], ["O", 0.1722, 0.3879, 0.2414], ["O", 0.0346, 0.3201, 0.3317], ["O", 0.1083, 0.023, 0.6436], ["O", 0.2998, 0.7928, 0.8065], ["O", 0.6427, 0.3348, 0.6505], ["Ca", 0.8641, 0.3738, 0.7084], ["O", 0.8936, 0.4116, 0.2752], ["Ca", 0.2344, 0.0158, 0.7176], ["O", 0.3565, 0.1727, 0.436], ["Ti", 0.8528, 0.8199, 0.3052], ["O", 0.913, 0.9785, 0.8583], ["O", 0.2455, 0.7067, 0.706], ["O", 0.4625, 0.0192, 0.3605], ["Ti", 0.4081, 0.836, 0.6831], ["Ca", 0.4912, 0.1307, 0.61], ["Ca", 0.7904, 0.2521, 0.3554], ["O", 0.0641, 0.0547, 0.2689], ["O", 0.8599, 0.8442, 0.689], ["O", 0.8844, 0.6641, 0.6452], ["O", 0.254, 0.3803, 0.6897], ["Ca", 0.5551, 0.6481, 0.3502], ["O", 0.1304, 0.5468, 0.4594], ["O", 0.7896, 0.1422, 0.6901], ["Ti", 0.1016, 0.664, 0.4255], ["O", 0.4481, 0.8245, 0.6072], ["O", 0.7367, 0.5543, 0.4945], ["O", 0.1541, 0.6708, 0.3544], ["O", 0.8184, 0.3766, 0.5087], ["O", 0.9357, 0.9173, 0.3666], ["Ca", 0.0348, 0.4675, 0.5433], ["Ti", 0.7199, 0.0814, 0.7565], ["O", 0.3669, 0.3871, 0.4661], ["O", 0.1383, 0.7123, 0.5527], ["O", 0.5762, 0.527, 0.701], ["O", 0.1139, 0.1743, 0.3937], ["Ti", 0.2524, 0.5312, 0.7173], ["O", 0.0202, 0.5906, 0.8293], ["O", 0.0648, 0.0931, 0.7427], ["H", 0.3338, 0.7801, 0.2559], ["H", 0.6431, 0.2271, 0.253], ["H", 0.211, 0.4215, 0.2065], ["H", 0.9075, 0.0985, 0.252], ["H", 0.7219, 0.2542, 0.8816], ["H", 0.7563, 0.7007, 0.9241], ["H", 0.5285, 0.8962, 0.9202], ["H", 0.3203, 0.0129, 0.8285]]}, "structure_after_r2scan": {"lattice_angstrom": [[11.424, 0.0, 0.0], [-5.712, 9.894, 0.0], [0.0, 0.0, 24.789]], "sites_fractional": [["W", 0.1446, 0.6704, 0.0665], ["Se", 0.8123, 0.3348, 0.9995], ["Se", 0.8125, 0.3349, 0.1344], ["W", 0.3133, 0.0025, 0.0679], ["Se", 0.9779, 0.6688, 0.999], ["Se", 0.9782, 0.6679, 0.1346], ["W", 0.1461, 0.1687, 0.0668], ["Se", 0.8127, 0.8369, 0.0006], ["Se", 0.8129, 0.8355, 0.1355], ["W", 0.3132, 0.5017, 0.0668], ["Se", 0.9792, 0.1677, 0.9992], ["Se", 0.9818, 0.1697, 0.1343], ["W", 0.4775, 0.8341, 0.0677], ["Se", 0.1458, 0.5024, 0.9994], ["Se", 0.1445, 0.504, 0.1324], ["W", 0.4789, 0.3341, 0.067], ["Se", 0.146, 0.0011, 0.0], ["Se", 0.1444, 0.0007, 0.1344], ["W", 0.6457, 0.6693, 0.0679], ["Se", 0.3128, 0.3349, 0.9993], ["Se", 0.3132, 0.3343, 0.1342], ["W", 0.814, 0.0028, 0.068], ["Se", 0.4794, 0.669, 0.9999], ["Se", 0.4782, 0.6677, 0.1351], ["W", 0.6455, 0.1693, 0.0671], ["Se", 0.3118, 0.8365, 0.0003], ["Se", 0.311, 0.8347, 0.1352], ["W", 0.8132, 0.5018, 0.067], ["Se", 0.4784, 0.1675, 0.9994], ["Se", 0.4805, 0.1696, 0.1349], ["W", 0.9779, 0.834, 0.0673], ["Se", 0.6454, 0.5014, 0.0005], ["Se", 0.646, 0.5013, 0.1346], ["W", 0.9783, 0.3338, 0.0666], ["Se", 0.6465, 0.0018, 0.001], ["Se", 0.6454, 0.0021, 0.1349], ["O", 0.7003, 0.8139, 0.2844], ["O", 0.2872, 0.5068, 0.781], ["O", 0.0695, 0.4913, 0.7407], ["O", 0.5886, 0.0452, 0.8233], ["O", 0.8826, 0.2089, 0.7963], ["O", 0.3993, 0.8372, 0.2832], ["O", 0.9088, 0.539, 0.4046], ["Ti", 0.3449, 0.8106, 0.5475], ["Ca", 0.1742, 0.3914, 0.4179], ["O", 0.4771, 0.7959, 0.3856], ["Ti", 0.4279, 0.3386, 0.4007], ["O", 0.6389, 0.7673, 0.6409], ["Ti", 0.1287, 0.6741, 0.7734], ["Ti", 0.8025, 0.2062, 0.4801], ["Ca", 0.8313, 0.7534, 0.4348], ["Ti", 0.4754, 0.8604, 0.8247], ["O", 0.6902, 0.2515, 0.4305], ["O", 0.4037, 0.233, 0.7071], ["O", 0.7897, 0.0537, 0.3577], ["O", 0.4414, 0.8478, 0.8976], ["Ti", 0.5744, 0.8338, 0.4587], ["O", 0.8394, 0.9703, 0.6092], ["Ca", 0.1593, 0.9958, 0.4107], ["O", 0.3572, 0.0836, 0.8057], ["O", 0.7948, 0.7258, 0.7847], ["O", 0.9308, 0.8193, 0.5556], ["Ti", 0.088, 0.8438, 0.5272], ["O", 0.8665, 0.1548, 0.2487], ["Ti", 0.8539, 0.1919, 0.6135], ["O", 0.7797, 0.6633, 0.3398], ["O", 0.4737, 0.2687, 0.5457], ["O", 0.6476, 0.2263, 0.7504], ["Ti", 0.8839, 0.6944, 0.7197], ["Ca", 0.7793, 0.5274, 0.8326], ["O", 0.4113, 0.7505, 0.4938], ["Ti", 0.5758, 0.3576, 0.714], ["O", 0.2736, 0.8442, 0.4272], ["O", 0.1724, 0.4798, 0.6118], ["O", 0.6051, 0.431, 0.406], ["Ti", 0.933, 0.0726, 0.3976], ["Ti", 0.5106, 0.5734, 0.6431], ["O", 0.9832, 0.7914, 0.2623], ["O", 0.5444, 0.3569, 0.7981], ["O", 0.8836, 0.3594, 0.6163], ["O", 0.3252, 0.0568, 0.2382], ["O", 0.6114, 0.1698, 0.2841], ["Ti", 0.9728, 0.1055, 0.8047], ["Ca", 0.9946, 0.0592, 0.5402], ["O", 0.3986, 0.4719, 0.591], ["O", 0.6181, 0.7088, 0.4361], ["Ca", 0.7444, 0.4569, 0.5809], ["O", 0.0234, 0.2031, 0.6372], ["Ti", 0.5533, 0.2041, 0.8114], ["O", 0.3735, 0.9634, 0.6697], ["O", 0.6611, 0.5999, 0.5936], ["O", 0.06, 0.7779, 0.743], ["O", 0.9079, 0.2074, 0.5395], ["O", 0.931, 0.2422, 0.4318], ["O", 0.6839, 0.3034, 0.8677], ["Ti", 0.7584, 0.4409, 0.4481], ["O", 0.3673, 0.4415, 0.3633], ["O", 0.6566, 0.0216, 0.4697], ["Ti", 0.4144, 0.0982, 0.3042], ["Ca", 0.9459, 0.607, 0.3137], ["Ca", 0.2178, 0.2679, 0.3076], ["Ti", 0.0014, 0.3366, 0.2657], ["Ti", 0.8107, 0.7614, 0.6161], ["Ti", 0.1447, 0.9611, 0.2627], ["Ti", 0.3473, 0.8302, 0.3614], ["O", 0.4007, 0.2357, 0.3308], ["O", 0.1975, 0.2497, 0.5513], ["Ca", 0.3073, 0.3129, 0.7735], ["Ca", 0.5457, 0.5627, 0.5127], ["O", 0.647, 0.8168, 0.5308], ["O", 0.3994, 0.9787, 0.5364], ["Ti", 0.2104, 0.3516, 0.6153], ["Ti", 0.3251, 0.2277, 0.5104], ["O", 0.0355, 0.777, 0.4591], ["O", 0.5411, 0.9022, 0.7364], ["O", 0.1227, 0.2432, 0.8314], ["Ti", 0.9832, 0.0357, 0.6732], ["O", 0.5861, 0.7797, 0.8277], ["O", 0.4237, 0.6486, 0.6864], ["O", 0.7421, 0.676, 0.8859], ["O", 0.6697, 0.073, 0.5934], ["Ca", 0.6407, 0.9726, 0.2907], ["O", 0.7866, 0.9637, 0.7708], ["Ti", 0.7642, 0.8172, 0.837], ["Ca", 0.0725, 0.4098, 0.8247], ["O", 0.2237, 0.9576, 0.3275], ["Ca", 0.6295, 0.7562, 0.734], ["Ca", 0.4813, 0.0663, 0.451], ["O", 0.799, 0.5183, 0.7409], ["O", 0.8966, 0.978, 0.4588], ["Ti", 0.651, 0.8989, 0.5916], ["O", 0.1755, 0.0223, 0.5117], ["O", 0.1809, 0.3929, 0.2403], ["O", 0.042, 0.3206, 0.3318], ["O", 0.1043, 0.0124, 0.6436], ["O", 0.2969, 0.792, 0.8052], ["O", 0.6453, 0.3314, 0.6534], ["Ca", 0.857, 0.3717, 0.7062], ["O", 0.9045, 0.4158, 0.275], ["Ca", 0.2343, 0.01, 0.7172], ["O", 0.3613, 0.1711, 0.4396], ["Ti", 0.8538, 0.8188, 0.3043], ["O", 0.9091, 0.9731, 0.8593], ["O", 0.242, 0.7015, 0.7049], ["O", 0.4658, 0.0188, 0.3598], ["Ti", 0.4063, 0.8296, 0.6825], ["Ca", 0.4973, 0.1304, 0.611], ["Ca", 0.805, 0.2573, 0.355], ["O", 0.077, 0.0671, 0.2667], ["O", 0.8554, 0.8364, 0.6894], ["O", 0.8789, 0.6553, 0.6452], ["O", 0.2586, 0.3754, 0.6888], ["Ca", 0.5572, 0.6469, 0.3496], ["O", 0.1322, 0.5478, 0.461], ["O", 0.7914, 0.1408, 0.6908], ["Ti", 0.1066, 0.665, 0.4249], ["O", 0.4507, 0.8183, 0.6065], ["O", 0.7418, 0.5545, 0.4935], ["O", 0.1596, 0.6708, 0.354], ["O", 0.8265, 0.3793, 0.5078], ["O", 0.9433, 0.9194, 0.3639], ["Ca", 0.0404, 0.4792, 0.547], ["Ti", 0.7197, 0.0779, 0.7569], ["O", 0.3678, 0.3841, 0.4679], ["O", 0.1544, 0.7327, 0.5526], ["O", 0.5701, 0.5208, 0.7019], ["O", 0.1238, 0.1761, 0.3934], ["Ti", 0.2457, 0.5248, 0.7142], ["O", 0.0176, 0.5839, 0.828], ["O", 0.0623, 0.0857, 0.7429], ["H", 0.3391, 0.7969, 0.2532], ["H", 0.6512, 0.2313, 0.2541], ["H", 0.2385, 0.4601, 0.2148], ["H", 0.9121, 0.1021, 0.2524], ["H", 0.7228, 0.2517, 0.8816], ["H", 0.6998, 0.6639, 0.9206], ["H", 0.5232, 0.8895, 0.9189], ["H", 0.3192, 0.9995, 0.8256]]}, "definitions": "The barrier for holes is the channel's valence edge less the insulator's, and that for electrons is the insulator's conduction edge less the channel's. By our own rule, the glass's valence edge passes over one filled level for every 20 anions, which in oxides usually puts it 0.2 to 0.7 eV under the highest, and with nitrogen can put it further. Its conduction edge passes over up to as many empty levels that are spread over fewer than ten atoms.", "run_times": ["r²SCAN and HSE06 on the channel in our DFT code, 2 runs (3 to 12 atoms): 24 to 45 s each on 16 vCPUs (AMD EPYC, Intel Xeon).", "melt, quench and vibrations of the glass with PET-MAD, 6 runs (104 atoms): 1,650 to 1,858 s each on 4 vCPUs (AMD EPYC).", "r²SCAN relaxation of the glass in our DFT code, 6 runs (104 atoms): 216 to 1,390 s each on 16 vCPUs (AMD EPYC, Intel Xeon).", "levels of the glass in our DFT code, once with HSE06 and twice with dielectric-dependent PBE0, 6 runs (104 atoms): 281 to 527 s each on 16 vCPUs (AMD EPYC, Intel Xeon).", "melt and quench of the film with PET-MAD, 16 runs (142 atoms): 1,912 to 2,545 s each on 4 vCPUs (AMD EPYC).", "relaxation of the sheet on the film with PET-MAD and D3, 16 runs (178 atoms): 501 to 804 s each on 4 vCPUs (AMD EPYC).", "r²SCAN+rVV10 relaxation of the stack in our DFT code, 16 runs (178 atoms): 92 to 715 s each on 16 vCPUs (AMD EPYC, Intel Xeon)."]}